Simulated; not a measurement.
{"formula": "VS4", "space_group": "C2/c", "property": "shifts of the vibrations at Γ with pressure", "method": {"name": "harmonic modes at Γ, from force constants by displacements in r²SCAN+rVV10, in cells with 2% less and more volume, with the shape and atoms relaxed, in the same magnetic order", "program": "The DFT code, with our own scripts for the modes and their slopes", "known_error": "We haven't tested a magnet's slopes against measurement, but in 14 insulators without moments, half of 62 measured slopes, all under 10 cm⁻¹ per GPa, were met within 0.4."}, "notes": ["A Grüneisen parameter is −d ln ν/d ln V, and a slope is that times the frequency over the bulk modulus, both at zero pressure and 0 K.", "In our tests, two codes' Grüneisen parameters differed by up to 0.15 for lines above 170 cm⁻¹, and mostly by up to 0.4 for those from 90 to 150, and none under 90 was compared. For a line near 90 cm⁻¹ that pressure softens fast, they were −5.9 and −4.4.", "Polar modes are taken at their transverse frequencies.", "The cell's angles change too, so the axes' changes needn't add up to the volume's.", "The remaining notes are on the crystal's structure and ground state.", "Without a U, the gap in r²SCAN+rVV10 of a compound with moments on an open d shell can be several times too narrow.", "r²SCAN+rVV10 can choose the wrong magnetic order, or give one to a crystal that really has none."], "structure": {"cell": {"a": 12.807, "b": 10.345, "c": 6.792, "beta": 110.87}, "sites": [["V", "8f", 0.1259, 0.2486, 0.3759], ["S", "8f", 0.0168, 0.3464, 0.0278], ["S", "8f", 0.0318, 0.1509, 0.0422], ["S", "8f", 0.2225, 0.2021, 0.7443], ["S", "8f", 0.247, 0.0687, 0.5467]], "relaxed_in": "r²SCAN+rVV10", "starting_structure": "a measured one from the Crystallography Open Database"}, "values": {"highest_mode_slope_cm-1_per_GPa": 0.1, "highest_mode_gruneisen_parameter": 0.0, "least_gruneisen_parameter_of_modes_from_50_cm-1": -0.1, "modes": [{"frequency_cm-1": 50, "symmetry": "Bg", "allowed_in": "Raman", "gruneisen_parameter": 3.6, "slope_cm-1_per_GPa": 9.9, "kinetic_energy_and_motion": "S 99%; shifts S₂ groups"}, {"frequency_cm-1": 83, "symmetry": "Bu", "allowed_in": "infrared", "gruneisen_parameter": 1.6, "slope_cm-1_per_GPa": 7.1, "kinetic_energy_and_motion": "S 75%, V 25%; shifts S₂ groups"}, {"frequency_cm-1": 86, "symmetry": "Ag", "allowed_in": "Raman", "gruneisen_parameter": 2.1, "slope_cm-1_per_GPa": 9.9, "kinetic_energy_and_motion": "S 77%, V 23%; shifts S₂ groups"}, {"frequency_cm-1": 88, "symmetry": "Au", "allowed_in": "infrared", "gruneisen_parameter": 1.5, "slope_cm-1_per_GPa": 7.3, "kinetic_energy_and_motion": "S 83%, V 17%; shifts S₂ groups"}, {"frequency_cm-1": 90, "symmetry": "Bg", "allowed_in": "Raman", "gruneisen_parameter": 0.6, "slope_cm-1_per_GPa": 3.1, "kinetic_energy_and_motion": "S 75%, V 25%; shifts S₂ groups"}, {"frequency_cm-1": 94, "symmetry": "Bu", "allowed_in": "infrared", "gruneisen_parameter": 0.4, "slope_cm-1_per_GPa": 1.9, "kinetic_energy_and_motion": "S 99%; shifts S₂ groups"}, {"frequency_cm-1": 114, "symmetry": "Ag", "allowed_in": "Raman", "gruneisen_parameter": 1.5, "slope_cm-1_per_GPa": 9.2, "kinetic_energy_and_motion": "S 100%; shifts S₂ groups"}, {"frequency_cm-1": 142, "symmetry": "Bg", "allowed_in": "Raman", "gruneisen_parameter": 0.4, "slope_cm-1_per_GPa": 3.2, "kinetic_energy_and_motion": "S 85%; shifts S₂ groups"}, {"frequency_cm-1": 144, "symmetry": "Au", "allowed_in": "infrared", "gruneisen_parameter": 0.2, "slope_cm-1_per_GPa": 1.7, "kinetic_energy_and_motion": "S 75%, V 25%; shifts S₂ groups"}, {"frequency_cm-1": 148, "symmetry": "Au", "allowed_in": "infrared", "gruneisen_parameter": 0.4, "slope_cm-1_per_GPa": 2.9, "kinetic_energy_and_motion": "S 88%; shifts S₂ groups"}, {"frequency_cm-1": 155, "symmetry": "Bg", "allowed_in": "Raman", "gruneisen_parameter": 0.5, "slope_cm-1_per_GPa": 4.4, "kinetic_energy_and_motion": "S 82%, V 18%; shifts S₂ groups"}, {"frequency_cm-1": 164, "symmetry": "Ag", "allowed_in": "Raman", "gruneisen_parameter": -0.1, "slope_cm-1_per_GPa": -1.0, "kinetic_energy_and_motion": "S 54%, V 46%"}, {"frequency_cm-1": 164, "symmetry": "Bg", "allowed_in": "Raman", "gruneisen_parameter": 0.3, "slope_cm-1_per_GPa": 2.4, "kinetic_energy_and_motion": "S 74%, V 26%"}, {"frequency_cm-1": 167, "symmetry": "Bu", "allowed_in": "infrared", "gruneisen_parameter": 0.3, "slope_cm-1_per_GPa": 3.2, "kinetic_energy_and_motion": "S 91%; shifts S₂ groups"}, {"frequency_cm-1": 176, "symmetry": "Au", "allowed_in": "infrared", "gruneisen_parameter": 0.25, "slope_cm-1_per_GPa": 2.4, "kinetic_energy_and_motion": "S 83%, V 17%; turns S₂ groups"}, {"frequency_cm-1": 187, "symmetry": "Ag", "allowed_in": "Raman", "gruneisen_parameter": 0.4, "slope_cm-1_per_GPa": 4.1, "kinetic_energy_and_motion": "S 89%; shifts S₂ groups"}, {"frequency_cm-1": 200, "symmetry": "Ag", "allowed_in": "Raman", "gruneisen_parameter": 0.42, "slope_cm-1_per_GPa": 4.6, "kinetic_energy_and_motion": "S 90%; shifts S₂ groups"}, {"frequency_cm-1": 212, "symmetry": "Bu", "allowed_in": "infrared", "gruneisen_parameter": 0.47, "slope_cm-1_per_GPa": 5.5, "kinetic_energy_and_motion": "S 99%; turns S₂ groups"}, {"frequency_cm-1": 213, "symmetry": "Bg", "allowed_in": "Raman", "gruneisen_parameter": 0.33, "slope_cm-1_per_GPa": 3.8, "kinetic_energy_and_motion": "S 97%; turns S₂ groups"}, {"frequency_cm-1": 214, "symmetry": "Ag", "allowed_in": "Raman", "gruneisen_parameter": 0.43, "slope_cm-1_per_GPa": 5.1, "kinetic_energy_and_motion": "S 75%, V 25%"}, {"frequency_cm-1": 220, "symmetry": "Au", "allowed_in": "infrared", "gruneisen_parameter": 0.63, "slope_cm-1_per_GPa": 7.6, "kinetic_energy_and_motion": "S 100%; turns S₂ groups"}, {"frequency_cm-1": 224, "symmetry": "Ag", "allowed_in": "Raman", "gruneisen_parameter": 0.5, "slope_cm-1_per_GPa": 6.1, "kinetic_energy_and_motion": "S 99%; turns S₂ groups"}, {"frequency_cm-1": 226, "symmetry": "Au", "allowed_in": "infrared", "gruneisen_parameter": 0.63, "slope_cm-1_per_GPa": 7.8, "kinetic_energy_and_motion": "S 98%; shifts S₂ groups"}, {"frequency_cm-1": 226, "symmetry": "Bu", "allowed_in": "infrared", "gruneisen_parameter": 0.44, "slope_cm-1_per_GPa": 5.4, "kinetic_energy_and_motion": "S 96%; turns S₂ groups"}, {"frequency_cm-1": 231, "symmetry": "Bg", "allowed_in": "Raman", "gruneisen_parameter": 0.52, "slope_cm-1_per_GPa": 6.6, "kinetic_energy_and_motion": "S 93%; stretches V–S"}, {"frequency_cm-1": 231, "symmetry": "Bu", "allowed_in": "infrared", "gruneisen_parameter": 0.48, "slope_cm-1_per_GPa": 6.0, "kinetic_energy_and_motion": "S 97%; turns S₂ groups"}, {"frequency_cm-1": 241, "symmetry": "Ag", "allowed_in": "Raman", "gruneisen_parameter": 0.4, "slope_cm-1_per_GPa": 5.3, "kinetic_energy_and_motion": "S 97%; turns S₂ groups"}, {"frequency_cm-1": 242, "symmetry": "Au", "allowed_in": "infrared", "gruneisen_parameter": 0.32, "slope_cm-1_per_GPa": 4.2, "kinetic_energy_and_motion": "S 94%; turns S₂ groups"}, {"frequency_cm-1": 247, "symmetry": "Bg", "allowed_in": "Raman", "gruneisen_parameter": 0.5, "slope_cm-1_per_GPa": 6.7, "kinetic_energy_and_motion": "S 99%; turns S₂ groups"}, {"frequency_cm-1": 250, "symmetry": "Ag", "allowed_in": "Raman", "gruneisen_parameter": 0.43, "slope_cm-1_per_GPa": 5.9, "kinetic_energy_and_motion": "S 99%; turns S₂ groups"}, {"frequency_cm-1": 259, "symmetry": "Bg", "allowed_in": "Raman", "gruneisen_parameter": 0.24, "slope_cm-1_per_GPa": 3.4, "kinetic_energy_and_motion": "S 97%; turns S₂ groups"}, {"frequency_cm-1": 262, "symmetry": "Bu", "allowed_in": "infrared", "gruneisen_parameter": 0.34, "slope_cm-1_per_GPa": 4.8, "kinetic_energy_and_motion": "S 99%; turns S₂ groups"}, {"frequency_cm-1": 272, "symmetry": "Bg", "allowed_in": "Raman", "gruneisen_parameter": 0.31, "slope_cm-1_per_GPa": 4.7, "kinetic_energy_and_motion": "S 100%; shifts S₂ groups"}, {"frequency_cm-1": 274, "symmetry": "Au", "allowed_in": "infrared", "gruneisen_parameter": 0.21, "slope_cm-1_per_GPa": 3.1, "kinetic_energy_and_motion": "S 97%; shifts S₂ groups"}, {"frequency_cm-1": 281, "symmetry": "Au", "allowed_in": "infrared", "gruneisen_parameter": 0.4, "slope_cm-1_per_GPa": 6.2, "kinetic_energy_and_motion": "S 99%; turns S₂ groups"}, {"frequency_cm-1": 291, "symmetry": "Ag", "allowed_in": "Raman", "gruneisen_parameter": 0.26, "slope_cm-1_per_GPa": 4.1, "kinetic_energy_and_motion": "S 99%; shifts S₂ groups"}, {"frequency_cm-1": 291, "symmetry": "Bu", "allowed_in": "infrared", "gruneisen_parameter": 0.31, "slope_cm-1_per_GPa": 4.9, "kinetic_energy_and_motion": "S 100%; shifts S₂ groups"}, {"frequency_cm-1": 330, "symmetry": "Ag", "allowed_in": "Raman", "gruneisen_parameter": 0.14, "slope_cm-1_per_GPa": 2.6, "kinetic_energy_and_motion": "S 51%, V 49%; stretches V–S"}, {"frequency_cm-1": 346, "symmetry": "Bg", "allowed_in": "Raman", "gruneisen_parameter": 0.25, "slope_cm-1_per_GPa": 4.6, "kinetic_energy_and_motion": "V 72%, S 28%; stretches V–S"}, {"frequency_cm-1": 352, "symmetry": "Ag", "allowed_in": "Raman", "gruneisen_parameter": 0.3, "slope_cm-1_per_GPa": 5.8, "kinetic_energy_and_motion": "V 71%, S 29%; stretches V–S"}, {"frequency_cm-1": 353, "symmetry": "Bg", "allowed_in": "Raman", "gruneisen_parameter": 0.2, "slope_cm-1_per_GPa": 4.0, "kinetic_energy_and_motion": "V 59%, S 41%; stretches V–S"}, {"frequency_cm-1": 357, "symmetry": "Au", "allowed_in": "infrared", "gruneisen_parameter": 0.19, "slope_cm-1_per_GPa": 3.7, "kinetic_energy_and_motion": "V 59%, S 41%; stretches V–S"}, {"frequency_cm-1": 366, "symmetry": "Au", "allowed_in": "infrared", "gruneisen_parameter": 0.24, "slope_cm-1_per_GPa": 4.8, "kinetic_energy_and_motion": "V 69%, S 31%; stretches V–S"}, {"frequency_cm-1": 367, "symmetry": "Bu", "allowed_in": "infrared", "gruneisen_parameter": 0.18, "slope_cm-1_per_GPa": 3.6, "kinetic_energy_and_motion": "V 67%, S 33%; stretches V–S"}, {"frequency_cm-1": 369, "symmetry": "Bu", "allowed_in": "infrared", "gruneisen_parameter": 0.23, "slope_cm-1_per_GPa": 4.6, "kinetic_energy_and_motion": "V 67%, S 33%; stretches V–S"}, {"frequency_cm-1": 384, "symmetry": "Bg", "allowed_in": "Raman", "gruneisen_parameter": 0.14, "slope_cm-1_per_GPa": 2.9, "kinetic_energy_and_motion": "V 67%, S 33%; stretches V–S"}, {"frequency_cm-1": 399, "symmetry": "Ag", "allowed_in": "Raman", "gruneisen_parameter": 0.16, "slope_cm-1_per_GPa": 3.6, "kinetic_energy_and_motion": "V 57%, S 43%; stretches V–S"}, {"frequency_cm-1": 400, "symmetry": "Bu", "allowed_in": "infrared", "gruneisen_parameter": 0.14, "slope_cm-1_per_GPa": 3.0, "kinetic_energy_and_motion": "V 59%, S 41%; stretches V–S"}, {"frequency_cm-1": 407, "symmetry": "Au", "allowed_in": "infrared", "gruneisen_parameter": 0.15, "slope_cm-1_per_GPa": 3.3, "kinetic_energy_and_motion": "V 58%, S 42%; stretches V–S"}, {"frequency_cm-1": 548, "symmetry": "Bg", "allowed_in": "Raman", "gruneisen_parameter": -0.05, "slope_cm-1_per_GPa": -1.6, "kinetic_energy_and_motion": "S 98%; stretches S–S"}, {"frequency_cm-1": 554, "symmetry": "Ag", "allowed_in": "Raman", "gruneisen_parameter": -0.03, "slope_cm-1_per_GPa": -0.8, "kinetic_energy_and_motion": "S 98%; stretches S–S"}, {"frequency_cm-1": 555, "symmetry": "Bu", "allowed_in": "infrared", "gruneisen_parameter": 0.0, "slope_cm-1_per_GPa": 0.0, "kinetic_energy_and_motion": "S 98%; stretches S–S"}, {"frequency_cm-1": 563, "symmetry": "Au", "allowed_in": "infrared", "gruneisen_parameter": 0.02, "slope_cm-1_per_GPa": 0.7, "kinetic_energy_and_motion": "S 99%; stretches S–S"}, {"frequency_cm-1": 564, "symmetry": "Bu", "allowed_in": "infrared", "gruneisen_parameter": -0.02, "slope_cm-1_per_GPa": -0.6, "kinetic_energy_and_motion": "S 97%; stretches S–S"}, {"frequency_cm-1": 564, "symmetry": "Au", "allowed_in": "infrared", "gruneisen_parameter": 0.01, "slope_cm-1_per_GPa": 0.2, "kinetic_energy_and_motion": "S 99%; stretches S–S"}, {"frequency_cm-1": 569, "symmetry": "Ag", "allowed_in": "Raman", "gruneisen_parameter": -0.03, "slope_cm-1_per_GPa": -1.0, "kinetic_energy_and_motion": "S 100%; stretches S–S"}, {"frequency_cm-1": 570, "symmetry": "Bg", "allowed_in": "Raman", "gruneisen_parameter": 0.0, "slope_cm-1_per_GPa": 0.1, "kinetic_energy_and_motion": "S 99%; stretches S–S"}], "bulk_modulus_GPa": 18, "percent_change_of_axes_for_1_percent_of_volume": {"a": 0.25, "b": 0.46, "c": 0.43}}, "ground_state": {"method": "r²SCAN+rVV10", "program": "dft", "energy_above_hull_meV_per_atom": 0, "magnetic_order": "antiferromagnetic"}, "notes_on_the_results": {"notes": ["A separate calculation of its harmonic spectrum, by frozen waves, found no imaginary mode at its own wavevectors."]}, "run_times": {"this_property": ["r²SCAN+rVV10 relaxation in a fixed cell, 7 runs (40 atoms, 54 k-points, spin-polarised): from 37 s (2 steps) to 73 s (5 steps) on 16 vCPUs (AMD EPYC), summing to 6.7 min.", "r²SCAN+rVV10 finite-difference Γ-point phonons with their ground state, 4 runs (40 atoms, spin-polarised): from 2.0 h (36 k-points) to 5.5 h (112 k-points) on 16 vCPUs (AMD EPYC), summing to 17 h.", "Together these used 277 vCPU-hours."]}}